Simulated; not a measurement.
{"formula": "Pr6N3S4Br", "space_group": "Pnma", "property": "surface energy and band edges", "of": {"face": "(1 0 2)", "termination": "S, with 2 Pr at 0.19 Å beneath it as cut"}, "method": {"name": "r²SCAN on a slab, with HSE06 for the band edges that are marked so", "program": "our DFT code", "known_error": "In our tests on ten faces, ionisation energies were on average 0.4 eV off in HSE06 and 0.8 in r²SCAN, and up to 1.1 and 1.7 too low (MgO), and seven faces' affinities 0.3 and 0.4 eV off on average, and up to 0.9 and 1.2; the surface energy is untested."}, "notes": ["The band edges are the crystal's own, and leave out the face's states in the gap.", "The cut breaks 9.6 Pr–S (2.96 to 3.07 Å), 4.1 Pr–Br (3.15 to 3.16 Å) and 1.4 Pr–N (2.37 Å) bonds per nm², for the two new faces together.", "The band edges leave out the 4f levels of Pr, which may really lie in the gap and set the ionisation energy or the affinity.", "The slab is bare and stoichiometric. A learned potential (PET-OMat) chose its cut and starting positions, from which r²SCAN relaxed it, with its middle held. A reconstruction may have been missed.", "The remaining notes are on the crystal's structure and ground state.", "Pr is calculated as trivalent, with its 4f electrons held in the core, so their moment and levels are left out. Its PAW file is pslibrary's, regenerated with an added f projector that was set by agreement with VASP.", "The gap in r²SCAN is typically 20 to 30% too narrow, by our tests."], "structure": {"cell": {"a": 11.599, "b": 4.066, "c": 27.593}, "sites": [["Pr", "4c", 0.0581, 0.25, 0.078], ["Pr", "4c", 0.0615, 0.25, 0.8072], ["Pr", "4c", 0.0994, 0.25, 0.5356], ["Pr", "4c", 0.1251, 0.25, 0.2835], ["Pr", "4c", 0.2549, 0.25, 0.6711], ["Pr", "4c", 0.2515, 0.25, 0.9359], ["N", "4c", 0.3867, 0.25, 0.7379], ["N", "4c", 0.4014, 0.25, 0.9861], ["N", "4c", 0.4381, 0.25, 0.6254], ["S", "4c", 0.2935, 0.25, 0.1023], ["S", "4c", 0.3095, 0.25, 0.3622], ["S", "4c", 0.357, 0.25, 0.4942], ["S", "4c", 0.3646, 0.25, 0.2355], ["Br", "4c", 0.4613, 0.25, 0.8627]], "relaxed_in": "r²SCAN", "starting_structure": "a measured one from the Crystallography Open Database", "slab": {"atoms": 168, "thickness_A": 26.6, "surface_cell": {"a": 4.07, "b": 36.05, "gamma": 90.0}}}, "values": {"surface_energy_J_per_m2": 0.83, "ionisation_energy_eV": 4.57, "electron_affinity_eV": 3.05, "ionisation_energy_hse06_eV": 4.93, "electron_affinity_hse06_eV": 2.84, "gap_at_face_eV": 0.18, "filled_surface_states_above_valence_top_eV": 0.65, "empty_surface_states_below_conduction_bottom_eV": 0.68, "tensile_surface_stress_averaged_over_directions_N_per_m": 0.6, "outer_atoms_move_out_from_slab_middle_A": {"S": 0.07}}, "ground_state": {"method": "r²SCAN", "program": "our DFT code", "energy_above_hull_meV_per_atom": 0, "magnetic_order_without_4f_moments": "none"}, "run_times": {"this_property": ["The learned potential PET-OMat, first guess at the structure, which DFT may not use (56 atoms): 11 s on 4 vCPUs (AMD EPYC).", "The learned potential PET-OMat, screening and relaxations of candidate slabs, 4 runs: from 1.7 min (at most 128 atoms, 1 face) to 11 min (at most 200 atoms, 6 faces) on 16 vCPUs, summing to 28 min.", "Our DFT code, r²SCAN relaxation in a fixed cell, 11 runs (cell with vacuum): from 27 s (56 atoms, 4 k-points, 7 steps) to 5.0 min (112 atoms, 18 k-points, 8 steps) on 16 vCPUs (AMD EPYC), summing to 26 min.", "Our DFT code, r²SCAN single point, 17 runs: from 15 s (56 atoms, 5 k-points, cell with vacuum) to 7.5 min (168 atoms, 28 k-points, cell with vacuum) on 16 vCPUs, summing to 36 min.", "Our DFT code, r²SCAN single point with band energies, 5 runs: from 9 s (56 atoms, 10 k-points, bands at 1 k-point) to 20 min (168 atoms, 28 k-points, bands at 15 k-points, cell with vacuum) on 16 vCPUs, summing to 31 min.", "Our DFT code, HSE06 single point with band energies (56 atoms, 6 k-points, bands at 2 k-points): 49 min on 32 vCPUs (Intel Xeon).", "Our DFT code, HSE06 single point, 3 runs (cell with vacuum): from 27 min (56 atoms, 4 k-points) to 6.1 h (112 atoms, 5 k-points) on 32 vCPUs, summing to 9.6 h.", "Our DFT code, HSE06 single point (56 atoms, 5 k-points, cell with vacuum): 42 min on 16 vCPUs (AMD EPYC).", "Together these used 378 vCPU-hours.", "These runs were for 4 cuts of its faces together."]}}